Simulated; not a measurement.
{"material": "amorphous SiO₂/largely crystalline HfO₂ with an oxide layer of 50% Ga and 50% Yb", "family": "dipole layers between amorphous silica and largely crystalline hafnia", "design": {"dopant": "Ga", "codopant": "Yb", "share": 50}, "added_cations_1e14_per_cm2": {"Ga": 3.63, "Yb": 3.63}, "method": "Learned potentials made this structure. NEP89 quenched the two films, and PET-MAD relaxed them, and then, with every mass set to 25 u, melted the middle of the stack at 5000 K, held it at 3200 K for 4.5 ps, cooled it to 1400 K in 9 ps and then to 100 K, and relaxed it. r²SCAN in VASP at 420 eV (PAW, Γ point, dipole correction) then relaxed it for up to 12 steps, towards 0.12 eV/Å. Atoms tagged 0 stayed where the potentials put them, and those tagged 2 moved as one body. A threshold shift is the vacuum step of a blank, which is the same stack with a layer of HfO₂, less this stack's. The learned potential is poor for open 4f shells, so it melted Lu in place of Yb, and only the DFT relaxation tells the two apart. There Yb is trivalent, with its 4f electrons held in the core, so their levels are left out of the gap. Our DFT code has no PAW file of Eu, Gd or Yb with 4f in the core, so VASP calculated these cells. The undoped ones are our DFT code's.", "check_against_measurements": "This method missed its check: for six elements, differences between mean shifts were 0.32 V off, where 0.25 was allowed and predicting no change gives 0.44. That supports a large change's direction, and not its size. The other quantities are unchecked. No measured shift was compared for Ga. No measured shift was compared for Yb.", "limits": "There is no silicon channel, gate metal or fixed charge, and the layer was put at the interface by hand. The potentials have no explicit long-range electrostatics. PET-MAD's energies favour large dipoles more than r²SCAN's do, so it probably exaggerates differences between layers. The slab's free faces can set its gap. The melt's height is fixed by an assumed volume for each oxide, which the added thickness mostly repeats.", "note": "This is one small glass. Its step scatters from glass to glass by 0.6 to 1.2 V, depending on the layer, so only the mean of many is a prediction. A state's shares are of its weight inside VASP's PAW spheres, and another division would give other shares.", "zero_of_the_shifts": "The blank only adds HfO₂ to HfO₂, which should shift nothing, yet its vacuum step lies 0.26 ± 0.05 V from that of the stack with no layer, for an unknown cause. So the zero of these shifts is unsure by about that much, and those from the blank were mostly more negative than the measured ones.", "threshold_shift_of_all_cells_V": {"mean": 0.029, "standard_error": 0.077, "cells": 128, "mean_from_the_stack_with_no_layer": 0.294}, "r2SCAN": {"vacuum_step_hafnia_less_silica_eV": -1.16, "slab_gap_eV": 3.949, "highest_filled_state_shares": {"Si": 0.0, "O": 0.95, "Hf": 0.05, "Yb": 0.0, "Ga": 0.0}, "lowest_empty_state_shares": {"Si": 0.05, "O": 0.4, "Hf": 0.13, "Yb": 0.21, "Ga": 0.21}, "threshold_shift_V": -0.922, "largest_force_left_eV_per_angstrom": 0.357, "dopants": {"Ga": {"effective_coordination_number": 3.92, "oxygen_bond_angstrom": 1.857, "share_of_its_oxygens_on_Si": 0.6, "share_of_its_oxygens_on_Hf": 0.33}, "Yb": {"effective_coordination_number": 5.11, "oxygen_bond_angstrom": 2.231, "share_of_its_oxygens_on_Si": 0.52, "share_of_its_oxygens_on_Hf": 0.57}}, "Si_O_Si_bridges": 40, "oxygens_on_one_Si": 16, "O_O_bonds": 0}, "structure_from_the_learned_potentials": {"cell_angstrom": [10.5, 10.5, 29.0], "elements": "Si Si Si O O Si O Si O O O O O Si O Si O Si O O O Si O O Si O O O O O Si Si Si O Si Si O Si O O O O Si O Si O O O O O Si Si O O O Si Si O O O Si O O Si O O O O O O O O Hf O O O Hf O O O O O O O O O O O Hf Hf O O O O Hf O Hf Hf Hf Hf Hf O O O O Hf O Hf O Hf Hf O O O O Hf O O Hf O Hf Hf Hf O O Hf Hf O Hf Hf O O O O Hf O O O O O O O O O O O Yb O Ga O O O O Ga Yb Yb O O Ga O Ga O Yb O", "tags": "10000010011110101010001000001111110011000001101000111111111011110110100012221221221222211111122111212121121212221121112221122111221221211122122111111111111111111111", "positions_angstrom": [[1.074, 5.256, 15.392], [4.351, 6.326, 8.912], [2.448, 8.462, 8.063], [2.838, 4.144, 6.223], [7.627, 9.33, 5.366], [5.653, 1.527, 7.813], [5.151, 0.732, 9.153], [7.677, 0.293, 6.06], [6.146, 0.677, 6.493], [0.387, 0.912, 11.429], [4.874, 3.145, 17.984], [3.773, 6.546, 10.397], [3.176, 7.593, 12.746], [7.079, 5.138, 6.166], [7.653, 8.811, 13.519], [1.261, 4.443, 6.473], [1.269, 3.208, 10.359], [0.442, 7.311, 6.414], [4.277, 9.207, 10.828], [1.574, 8.473, 6.68], [0.241, 3.421, 5.672], [9.214, 2.897, 5.988], [6.996, 4.81, 11.482], [8.537, 1.519, 5.329], [8.112, 7.9, 5.996], [5.745, 7.101, 8.754], [7.882, 7.853, 7.616], [10.353, 6.924, 7.865], [9.381, 4.319, 10.024], [9.256, 5.704, 12.367], [0.274, 7.336, 9.554], [7.504, 10.493, 13.443], [5.875, 5.577, 12.42], [0.853, 5.909, 10.128], [7.291, 6.694, 8.606], [4.309, 4.074, 6.902], [5.661, 7.163, 11.949], [9.309, 1.389, 11.413], [3.362, 9.729, 8.411], [4.557, 2.524, 7.214], [8.149, 4.062, 5.604], [8.451, 0.153, 7.478], [8.473, 1.536, 8.346], [10.053, 7.968, 10.91], [3.91, 10.394, 9.758], [7.405, 5.312, 7.757], [1.44, 8.423, 9.324], [3.285, 7.091, 7.978], [7.002, 2.208, 8.416], [9.685, 7.836, 5.561], [4.17, 7.694, 11.48], [8.454, 5.288, 10.946], [8.098, 6.566, 9.99], [0.513, 6.75, 15.113], [8.567, 0.649, 14.474], [10.066, 0.322, 14.956], [2.274, 1.13, 13.77], [9.005, 1.393, 9.839], [0.038, 0.75, 20.042], [4.376, 4.826, 8.336], [1.689, 1.817, 11.066], [2.713, 5.085, 15.723], [3.29, 1.897, 14.762], [0.482, 4.42, 9.611], [0.984, 4.418, 8.093], [2.799, 0.938, 10.315], [2.363, 2.233, 12.518], [9.368, 2.627, 7.586], [8.235, 0.302, 12.009], [7.318, 6.586, 5.431], [1.026, 5.926, 5.835], [5.529, 4.662, 5.976], [1.739, 9.836, 19.691], [3.852, 6.334, 21.848], [6.339, 1.088, 23.607], [3.852, 9.834, 21.85], [9.467, 3.12, 16.602], [6.381, 6.335, 21.651], [1.134, 6.33, 21.672], [8.679, 4.02, 14.915], [6.338, 4.586, 23.605], [3.54, 1.08, 23.668], [10.417, 4.597, 20.046], [8.779, 8.082, 23.671], [1.094, 4.581, 23.628], [6.339, 8.091, 23.601], [9.108, 2.827, 21.856], [7.207, 5.742, 18.105], [6.287, 9.648, 19.457], [4.015, 8.208, 17.254], [4.953, 8.096, 20.066], [6.032, 8.61, 17.694], [2.359, 2.694, 17.753], [6.381, 9.841, 21.647], [2.391, 6.332, 23.251], [2.466, 1.246, 19.818], [0.816, 6.339, 19.413], [3.859, 1.327, 18.244], [10.226, 1.079, 22.151], [9.561, 0.426, 18.321], [7.632, 9.832, 23.235], [0.39, 8.184, 20.087], [1.136, 9.832, 21.67], [7.689, 0.585, 18.988], [5.394, 4.588, 20.04], [2.39, 2.83, 23.251], [2.79, 10.196, 13.385], [10.223, 4.579, 22.153], [2.053, 7.396, 18.034], [7.632, 6.332, 23.238], [2.39, 9.832, 23.252], [9.108, 9.83, 21.854], [10.006, 2.506, 18.445], [6.447, 5.867, 13.925], [6.383, 2.83, 21.648], [1.159, 2.913, 19.511], [0.728, 1.213, 14.255], [7.66, 3.246, 17.314], [7.631, 2.829, 23.237], [3.539, 8.082, 23.667], [4.97, 4.584, 22.132], [0.595, 8.242, 16.692], [5.96, 6.403, 19.505], [1.136, 2.826, 21.669], [3.854, 2.833, 21.852], [8.096, 7.563, 17.681], [3.432, 4.496, 17.66], [0.932, 4.37, 14.001], [4.969, 8.085, 22.129], [4.971, 1.084, 22.131], [5.297, 3.47, 15.124], [1.095, 8.083, 23.628], [8.778, 4.579, 23.669], [10.015, 6.834, 17.867], [10.224, 8.082, 22.153], [7.567, 8.026, 19.616], [5.25, 1.077, 19.798], [3.535, 9.724, 18.541], [1.095, 1.083, 23.628], [8.781, 1.078, 23.67], [4.524, 6.262, 17.822], [9.109, 6.331, 21.859], [3.538, 4.583, 23.666], [9.222, 2.764, 12.251], [6.067, 0.588, 13.832], [4.548, 4.715, 12.459], [9.706, 7.833, 12.938], [9.956, 1.142, 16.377], [6.505, 7.669, 14.524], [4.862, 0.65, 16.66], [4.875, 8.212, 15.155], [0.906, 9.954, 17.897], [7.603, 6.991, 15.819], [9.669, 4.104, 13.369], [3.426, 3.917, 13.947], [6.567, 2.829, 19.296], [9.163, 9.205, 17.179], [10.417, 9.253, 14.764], [3.306, 8.666, 14.206], [2.288, 4.786, 19.238], [5.175, 1.588, 15.156], [2.505, 8.625, 15.868], [6.875, 4.802, 15.914], [0.373, 4.529, 16.65]]}, "structure_after_r2SCAN": {"cell_angstrom": [10.5, 10.5, 29.0], "elements": "Si Si Si O O Si O Si O O O O O Si O Si O Si O O O Si O O Si O O O O O Si Si Si O Si Si O Si O O O O Si O Si O O O O O Si Si O O O Si Si O O O Si O O Si O O O O O O O O Hf O O O Hf O O O O O O O O O O O Hf Hf O O O O Hf O Hf Hf Hf Hf Hf O O O O Hf O Hf O Hf Hf O O O O Hf O O Hf O Hf Hf Hf O O Hf Hf O Hf Hf O O O O Hf O O O O O O O O O O O Yb O Ga O O O O Ga Yb Yb O O Ga O Ga O Yb O", "tags": "10000010011110101010001000001111110011000001101000111111111011110110100012221221221222211111122111212121121212221121112221122111221221211122122111111111111111111111", "positions_angstrom": [[1.269, 5.149, 15.294], [4.351, 6.326, 8.912], [2.448, 8.462, 8.063], [2.838, 4.144, 6.223], [7.627, 9.33, 5.366], [5.653, 1.527, 7.813], [5.208, 0.681, 9.131], [7.677, 0.293, 6.06], [6.146, 0.677, 6.493], [0.495, 0.858, 11.393], [5.146, 2.965, 17.894], [3.79, 6.506, 10.397], [3.272, 7.52, 12.724], [7.079, 5.138, 6.166], [7.843, 8.713, 13.431], [1.261, 4.443, 6.473], [1.34, 3.183, 10.355], [0.442, 7.311, 6.414], [4.362, 9.149, 10.789], [1.574, 8.473, 6.68], [0.241, 3.421, 5.672], [9.214, 2.897, 5.988], [7.078, 4.746, 11.437], [8.537, 1.519, 5.329], [8.112, 7.9, 5.996], [5.745, 7.101, 8.754], [7.882, 7.853, 7.616], [10.353, 6.924, 7.865], [9.438, 4.281, 10.002], [9.346, 5.631, 12.332], [0.3, 7.306, 9.549], [7.681, 10.385, 13.327], [5.966, 5.513, 12.37], [0.907, 5.886, 10.121], [7.291, 6.694, 8.606], [4.309, 4.074, 6.902], [5.748, 7.101, 11.902], [9.413, 1.319, 11.353], [3.362, 9.729, 8.411], [4.557, 2.524, 7.214], [8.149, 4.062, 5.604], [8.451, 0.153, 7.478], [8.473, 1.536, 8.346], [10.094, 7.907, 10.917], [3.972, 10.352, 9.747], [7.405, 5.312, 7.757], [1.454, 8.409, 9.328], [3.285, 7.091, 7.978], [7.002, 2.208, 8.416], [9.685, 7.836, 5.561], [4.252, 7.642, 11.454], [8.518, 5.26, 10.915], [8.132, 6.538, 9.969], [0.742, 6.657, 15.017], [8.805, 0.521, 14.304], [10.276, 0.208, 14.85], [2.491, 1.043, 13.709], [9.103, 1.378, 9.788], [0.374, 0.601, 19.888], [4.376, 4.826, 8.336], [1.782, 1.79, 11.045], [2.902, 4.979, 15.609], [3.512, 1.8, 14.697], [0.535, 4.393, 9.617], [0.984, 4.418, 8.093], [2.895, 0.922, 10.298], [2.505, 2.178, 12.48], [9.368, 2.627, 7.586], [8.336, 0.208, 11.874], [7.318, 6.586, 5.431], [1.026, 5.926, 5.835], [5.529, 4.662, 5.976], [2.064, 9.685, 19.523], [4.226, 6.166, 21.663], [6.713, 0.92, 23.422], [4.226, 9.666, 21.665], [9.671, 2.993, 16.511], [6.755, 6.166, 21.466], [1.508, 6.162, 21.486], [8.865, 3.9, 14.855], [6.712, 4.418, 23.42], [3.914, 0.912, 23.483], [10.775, 4.437, 19.874], [9.153, 7.914, 23.486], [1.468, 4.413, 23.443], [6.713, 7.923, 23.416], [9.482, 2.659, 21.671], [7.527, 5.615, 17.925], [6.588, 9.489, 19.284], [4.307, 8.033, 17.132], [5.278, 7.916, 19.887], [6.333, 8.441, 17.535], [2.648, 2.531, 17.581], [6.755, 9.673, 21.462], [2.765, 6.163, 23.066], [2.78, 1.089, 19.652], [1.154, 6.182, 19.25], [4.147, 1.169, 18.098], [10.6, 0.911, 21.966], [9.861, 0.278, 18.198], [8.006, 9.664, 23.05], [0.733, 8.03, 19.917], [1.51, 9.664, 21.485], [7.99, 0.421, 18.838], [5.754, 4.428, 19.879], [2.764, 2.662, 23.066], [3.026, 10.13, 13.283], [10.597, 4.411, 21.968], [2.381, 7.252, 17.909], [8.006, 6.164, 23.053], [2.764, 9.663, 23.066], [9.482, 9.662, 21.669], [10.308, 2.35, 18.31], [6.547, 5.766, 13.877], [6.757, 2.662, 21.463], [1.484, 2.758, 19.332], [0.955, 1.112, 14.209], [7.882, 3.115, 17.215], [8.005, 2.66, 23.052], [3.913, 7.913, 23.482], [5.344, 4.416, 21.947], [0.886, 8.133, 16.596], [6.283, 6.236, 19.332], [1.51, 2.658, 21.484], [4.228, 2.665, 21.667], [8.409, 7.425, 17.53], [3.738, 4.31, 17.468], [1.104, 4.288, 13.889], [5.343, 7.917, 21.944], [5.345, 0.916, 21.946], [5.456, 3.419, 15.092], [1.469, 7.915, 23.443], [9.152, 4.41, 23.484], [10.332, 6.718, 17.744], [10.598, 7.914, 21.968], [7.876, 7.883, 19.436], [5.559, 0.889, 19.645], [3.846, 9.565, 18.393], [1.469, 0.915, 23.443], [9.155, 0.91, 23.485], [4.858, 6.059, 17.619], [9.483, 6.163, 21.674], [3.912, 4.415, 23.481], [9.322, 2.672, 12.213], [6.265, 0.506, 13.744], [4.642, 4.65, 12.375], [9.904, 7.704, 12.961], [10.106, 1.012, 16.267], [6.738, 7.564, 14.458], [5.169, 0.501, 16.538], [5.105, 8.102, 15.076], [1.203, 9.84, 17.749], [7.948, 6.873, 15.65], [9.82, 4.02, 13.292], [3.572, 3.808, 13.861], [6.858, 2.63, 19.158], [9.461, 9.069, 17.057], [10.662, 9.148, 14.675], [3.531, 8.616, 14.146], [2.611, 4.63, 19.031], [5.403, 1.523, 15.071], [2.766, 8.546, 15.806], [7.093, 4.712, 15.839], [0.573, 4.403, 16.541]]}, "run_times": ["melt and quench of 2 cells with the learned potential PET-MAD, 64 runs (164 atoms): 2,583 to 5,877 s each on 4 vCPUs (AMD EPYC, Intel Xeon).", "r²SCAN relaxation in VASP, 128 runs (164 atoms): 961 to 6,635 s each on 16 vCPUs (AMD EPYC, Intel Xeon).", "HSE06 single point in VASP, 4 runs (164 atoms): 1,147 to 1,885 s each on 16 vCPUs (AMD EPYC, Intel Xeon)."]}